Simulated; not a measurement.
{"formula": "NiSe2", "space_group": "P-3m1", "property": "band gap", "method": {"name": "HSE06, without phonons or spin–orbit coupling", "program": "dft", "known_error": "In our tests HSE06 closed several narrow gaps, of up to 0.3 eV, and an optical one of 0.75 eV. A zero can also be false where the real crystal has a lower symmetry."}, "notes": ["The calculation keeps the crystal's symmetry, so it could miss a gap that needs orbitals or charges to order, or atoms to pair."], "caution": "The crystal's structure or ground state is in some doubt; see the notes after the results.", "values": {"band_gap_eV": 0.0}, "structure": {"cell": {"a": 3.545, "c": 4.973}, "sites": [["Ni", "1a", 0, 0, 0], ["Se", "2d", "1/3", "2/3", 0.2454]], "relaxed_in": "r²SCAN+rVV10", "starting_structure": "a calculated one from the Alexandria database"}, "ground_state": {"method": "r²SCAN+rVV10", "program": "dft", "energy_above_hull_meV_per_atom": 5, "band_gap_eV": 0.0, "magnetic_order": "none"}, "notes_on_the_results": {"notes": ["The remaining notes are on the crystal's structure and ground state.", "The crystal's relaxation began in space group C2/m with 3 atoms in the primitive cell, and ended within 0.03 Å of the higher symmetry of space group P-3m1.", "The crystal lies 5 meV per atom above another structure of this formula, a measured one (COD 1537617) in space group Pa-3."]}, "run_times": {"this_property": ["HSE06 single point with band energies (3 atoms, 288 k-points, bands at 7 k-points): 15 s on 16 vCPUs (AMD EPYC).", "HSE06 single point (3 atoms, 288 k-points): 9 s on 16 vCPUs (AMD EPYC).", "Together these used 6.4 vCPU-minutes."]}}